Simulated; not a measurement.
{"formula": "ZnIn2O4", "space_group": "Fd-3m", "property": "point defect", "of": {"defect": "Sn on In's site"}, "method": {"name": "r²SCAN supercell at one k-point, searched from several starting structures in PBEsol, corrected for its size, and set against HSE06's band edges", "program": "VASP 6.6.1, with our DFT code for the band edges and the permittivity, and pydefect 0.10.1 for the correction"}, "notes": ["Charges from +1 to −1 were calculated, in a supercell of 84 atoms whose images lie 10.9 Å apart. There, at one mean-value k-point, away from Γ, VASP relaxed seven defect structures with PBEsol, and then, with r²SCAN, the best at each charge that the defect held. A relaxation stops, often at its first step in the second functional, once it is predicted to gain under 4 meV more in the first or 8 meV in the second, and that gain is counted. One that runs out of steps may have up to 50 meV left. The size correction (after Kumagai and Oba) uses a static permittivity of 10.5.", "O₂ is taken as no richer than at 1000 K and 1 bar, and all else is at 0 K.", "The remaining notes are on the crystal's structure and ground state.", "The gap of an oxide of Zn, Cd, In or tetravalent Sn in r²SCAN is often half the real one."], "caution": "Some of these results are doubtful; see the notes after them.", "values": {"host_band_gap_eV": 2.95, "stable_charges": [1, 0], "transition_levels": [{"charges": "+1/0", "above_valence_band_eV": 2.92, "below_conduction_band_eV": 0.03, "kind": "shallow donor"}], "formation_energy_with_fermi_level_at_valence_band_top_eV": {"+1": -3.12, "0": -0.2}, "formation_energy_with_fermi_level_in_mid_gap_eV": -1.65, "growth_for_these_energies": {"favours_the_defect": "most", "chemical_potentials_from_elements_at_0_K_eV": {"Sn": 0.0, "In": -0.42}, "in_equilibrium_with": ["the phases into which the crystal would decompose, in its place", "elemental Sn", "solid In₂O₃ from the Materials Project", "solid SnO₂ from the Materials Project"]}}, "structure": {"origin_choice": 2, "cell": {"a": 8.925}, "sites": [["Zn", "8a", 0.125, 0.125, 0.125], ["In", "16d", 0.5, 0.5, 0.5], ["O", "32e", 0.256, 0.256, 0.256]], "relaxed_in": "r²SCAN", "starting_structure": "a calculated one from the Materials Project"}, "ground_state": {"method": "r²SCAN", "program": "our DFT code", "energy_above_hull_meV_per_atom": 33, "magnetic_order": "none"}, "notes_on_the_results": {"notes": ["Its formation energy is below zero at every Fermi level, so either the crystal takes up this defect in bulk, or a competing phase that would limit it isn't listed.", "Aligned by the mean electrostatic potential, HSE06's valence-band top lies 0.77 eV below r²SCAN's, and its conduction-band bottom 0.25 eV above r²SCAN's, whose gap is 1.93 eV with the supercell's settings. Unless it is said below, a deep level stays put while those edges move, so its depth changes by that edge's shift.", "The level (+1/0) is shallow: no deeper state of its electron was found by a search that began in PBEsol, and a hydrogen-like model with a calculated band mass of 0.22 free-electron masses binds it by roughly 0.027 eV.", "At a charge of +1, it has 6 O at 2.09 Å, where In had 6 O at 2.18 Å.", "These energies put the crystal 33 meV per atom above its competing phases of other formulas, so it is taken as level with them, which narrows the chemical potentials' range or fixes them.", "At a charge of −1 the extra electrons spread widely from each of the search's usual starting structures that settled in PBEsol, whose conduction band lies too low. So two distorted starting structures were relaxed again at a k-point where that band lies 1.06 eV higher. None gave a settled structure with those electrons localised in the gap. A DX centre isn't ruled out.", "Only the nearest neighbours are listed, so longer bonds may be left out. HSE06 often makes so wide a gap too narrow, by a few tenths of an eV or, in the widest, by over 2 eV, so levels may lie further from one edge or both than is given, and one just inside the true gap may be missed. The edges' error also passes into the formation energies of charged states, and of those with a shallow or localised carrier.", "The remaining notes are on the crystal's structure and ground state.", "Learned potentials relaxed some other structures of this formula and put them higher, and DFT didn't calculate them, so one may still be lower."], "on_the_method": {"known_error": "Twenty donors' levels were 0.15 eV from measured ones on average, but the seven deeper than 0.1 eV were 0.4 off and the worst 1.4; formation energies were 0.5 eV off for Schottky and Frenkel pairs, nearly all in halides, and a like calculation of neutral oxygen vacancies was 0.8 eV off."}}, "run_times": {"this_property": ["Our DFT code, r²SCAN single point (14 atoms, 4×4×4 k-mesh): 4 s on 4 vCPUs (Intel Xeon 6975P-C).", "Our DFT code, HSE06 single point (14 atoms, 4×4×4 k-mesh): 18 s on 16 vCPUs (Intel Xeon).", "Our DFT code, r²SCAN single point with band energies (14 atoms, 5×5×5 k-mesh, bands at 4 k-points): 6 s on 4 vCPUs (Intel Xeon 6975P-C).", "Our DFT code, r²SCAN DFPT Γ-point phonons, permittivity and Born charges with their ground state (14 atoms, 5×5×5 k-mesh, further k-points of its own for the field's response): 2.7 min on 4 vCPUs (AMD EPYC).", "pydefect, finite-size charge corrections, 6 runs: 2 to 3 s each on 4 vCPUs (AMD EPYC), summing to 13 s.", "Its runs, timed or not, include those on the perfect crystal, and any on an element, but not those behind its hull of competing phases."]}}